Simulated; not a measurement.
{"formula": "AgMnCr4Se8", "space_group": "F-43m", "property": "magnetic ground state among collinear orders", "method": {"name": "r²SCAN", "program": "dft", "known_error": "On metals of V to Ni other than oxides and halides in our tests, it told rightly whether a magnet has a net moment or is an antiferromagnet in 82 of 96, made strong magnets' net moments 14% too large on average, and gave moments to 13 of 22 that have no magnetic order. Its competing phases and elements may have used one too. Put on one zero, their energies agreed within 0.13 meV per atom in nine of ten, but about one magnetic run in fifty ended in another state."}, "notes": ["The moments are spins alone, and a site's is that within a sphere whose radius is about 0.4 of its atom's shortest bond.", "A label such as Se1 counts that element's sites, in the structure's order.", "The polarisation is averaged over about 0.1 eV.", "Without a U, r²SCAN can turn an insulating sulfide or selenide with moments into a metal, as r²SCAN did GaV₄S₈ in our tests, though most such metals had no gap in HSE06 either.", "r²SCAN can give a metal moments that are too large, or that the real one lacks, and can choose the wrong order."], "caution": "Some of these results are doubtful; see the notes after them.", "structure": {"cell": {"a": 10.662}, "sites": [["Ag", "4a", 0, 0, 0], ["Mn", "4c", 0.25, 0.25, 0.25], ["Cr", "16e", 0.6265, 0.6265, 0.6265], ["Se", "16e", 0.3853, 0.3853, 0.3853], ["Se", "16e", 0.8617, 0.8617, 0.8617]], "relaxed_in": "r²SCAN", "starting_structure": "a calculated one, made by putting other elements into a structure from the Materials Project or the Crystallography Open Database and relaxing it with the learned potential PET-OMat"}, "values": {"magnetic_order": "ferromagnetic", "kind_of_order_is_decided_in_this_method": true, "net_moment_μB_per_formula_unit": 16.0, "magnetisation_T": 0.62, "site_moments_μB": {"Ag": -0.09, "Mn": 4.16, "Cr": 2.97, "Se1": -0.13, "Se2": -0.18}, "spin_polarisation_at_fermi_level_percent": 100, "whole_band_gap_of_the_insulating_spin_eV": 1.75, "list_of_orders": [{"order": "parallel spins", "energy_meV_per_magnetic_atom": 0}, {"order": "spins opposed in none of the Cr–Cr pairs at 3.72 Å, 2/3 at 3.81 Å and 1/3 of the Cr–Mn pairs at 4.43 Å", "energy_meV_per_magnetic_atom": 43}, {"order": "spins opposed in half of the Cr–Cr pairs at 3.72 Å, none at 3.81 Å and 1/4 of the Cr–Mn pairs at 4.43 Å", "energy_meV_per_magnetic_atom": 47}, {"order": "Cr opposed to Mn (spins opposed in none of the Cr–Cr pairs at 3.72 Å, none at 3.81 Å and all of the Cr–Mn pairs at 4.43 Å)", "energy_meV_per_magnetic_atom": 58}]}, "ground_state": {"method": "r²SCAN", "program": "dft", "energy_above_hull_meV_per_atom": 0}, "notes_on_the_results": {"notes": ["By their coarse meshes of k-points, the list's energies can be several meV off.", "This is the lowest state found from ten collinear starts. The list's distances and energies, per Mn or Cr atom, are from rougher runs with fewer k-points, on the structure relaxed from parallel spins. With the two compared states relaxed and with the full k-points, the best other state lies 42 meV per Mn or Cr atom higher. The list leaves out further states, from +55 up.", "The Mn ions lie on a symmetry axis and, by a rough count from the net moment, may have their d level partly filled, and no run started from a Jahn–Teller distortion that alternates from ion to ion. So r²SCAN could have missed a gap that needs such a distortion, or an order of the orbitals or charges.", "The ground state's Fermi level lies about 0.4 eV below a gap of about 0.6 eV, with 1 hole between them for every 14 atoms. It is a half-metal, with its gap in the minority spin."]}}